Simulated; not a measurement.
{"formula": "Mg17Ga12", "space_group": "I-43m", "property": "optical response and colour of a metal", "method": {"name": "r²SCAN", "program": "dft", "known_error": "In our tests on 21 metals, its reflectance near 633 nm missed the measured one by 4 percentage points in the median, but by 19 to 28 in copper, TiN and AuAl₂, and in an earlier test by 38 in VN."}, "notes": ["The spectrum is that of independent particles, without local fields or spin–orbit coupling. The free electrons' damping isn't calculated, but taken as 0.1 eV. The transitions between bands are smeared by 0.1 eV, and their lifetimes, which would smooth peaks and dips, are left out.", "A reflectance is a flat surface's at normal incidence, and the colour is that of its mirror reflection in daylight. They and ε are means over polarisations. The film is free-standing and has that mean ε, and the sunlight is AM1.5G. The sphere is far smaller than the wavelength, and a value for a range is a mean over photon energy.", "The lowest plasmon is taken as the first energy at which ε₁ rises through zero with an ε₂ under 2, or under 5 if that zero is sharp. The strongest peak of energy loss can lie far higher. Over 8 eV ε₁ often grazes zero, so the plasmon can be many eV wide, and another zero could have counted. Its energy hasn't been tested against measurement."], "values": {"unscreened_plasma_energy_of_free_electrons_eV": 3.98, "lowest_plasmon_eV": 12.87, "interband_onset_eV": null, "reflectance_percent": {"450 nm": 83, "550 nm": 83, "633 nm": 82, "650 nm": 82}, "permittivity_at_633_nm": {"ε1": -35, "ε2": 30}, "interband_ε2": {"0.5 eV": 201, "0.75 eV": 135, "1 eV": 95, "1.25 eV": 64, "1.5 eV": 55, "2 eV": 29, "3 eV": 8.5, "5 eV": 1.7}, "plasmonic_quality_−ε1/ε2_at_633_nm": 1.1, "colour_CIELAB": {"L*": 93, "a*": 0, "b*": -1, "C*": 1}, "sunlight_absorbed_by_an_opaque_piece_percent": 18, "daylight_through_a_10_nm_film_percent": 11, "absorption_of_a_small_sphere_in_water_um2_per_um3": {"400 to 700 nm": 5.7, "700 to 1350 nm": 1.7}, "mean_interband_ε2_from_800_to_2500_nm": 103}, "structure": {"cell": {"a": 10.376}, "sites": [["Mg", "2a", 0, 0, 0], ["Mg", "8c", 0.1695, 0.1695, 0.1695], ["Mg", "24g", 0.1464, 0.1464, 0.4613], ["Ga", "24g", 0.0902, 0.0902, 0.7207]], "relaxed_in": "r²SCAN", "starting_structure": "a guess, made by putting other elements into another crystal's structure, and relaxing or resizing it with learned potentials"}, "ground_state": {"method": "r²SCAN", "program": "dft", "energy_above_hull_meV_per_atom": 52, "magnetic_order": "none"}, "notes_on_the_results": {"notes": ["With the transitions between bands, the lowest plasmon lies at 12.87 eV, where the mean ε₁ rises through zero and ε₂, with the free electrons' part, is 0.08.", "The mean ε₂ of the transitions between bands is already over 1 at 0.3 eV, the lowest energy that is looked at, so no onset is given. A clear window, in which it stays under 1 just above the plasmon, is looked for only where the plasmon lies under 5 eV.", "The absorption of a small sphere of it in water has no strong, clear peak between 0.5 and 5 eV, but rises to 78 μm² per μm³ by 5 eV. The sphere's plasmon needs ε₁ near −3.5 and a small ε₂."]}, "run_times": {"this_property": ["r²SCAN single point with independent-particle optics (29 atoms, 5×5×5 k-mesh, 328 bands, k·p interpolation between the k-points): 4.5 min on 4 vCPUs (Intel Xeon)."]}}